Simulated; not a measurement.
{"formula": "Ba3SiO5", "space_group": "P-43m", "property": "quasiparticle band gap", "method": {"name": "G₀W₀ from r²SCAN, without phonons or spin–orbit coupling, but for the values that name the coupling", "program": "dft", "known_error": "In our tests on 25 oxides such as SnO₂, CaO and LaAlO₃, G₀W₀ from r²SCAN missed 12 measured band gaps by 0.4 eV on average, either way, and lay 0.3 above 13 edges of absorption."}, "notes": ["For the gap with spin–orbit coupling, each band edge is moved as the coupling moves it in r²SCAN.", "Excitons absorb light below this gap: by some tens of meV in a covalent semiconductor, by up to several tenths of an eV in an oxide, and by 1 to 4 eV where molecular ions or separate groups, such as NO₂⁻ or VO₄³⁻, hold them.", "The DFT code gives the quasiparticle levels, and our own scripts extrapolate them in plane waves and k-points and interpolate them onto a denser mesh of k-points.", "Coordinates of k are in the reciprocal axes of the conventional cell."], "caution": "Some of these results are doubtful; see the notes after them.", "structure": {"cell": {"a": 5.488}, "sites": [["Ba", "3c", 0, 0.5, 0.5], ["Si", "1a", 0, 0, 0], ["O", "1b", 0.5, 0.5, 0.5], ["O", "4e", 0.173, 0.173, 0.173]], "relaxed_in": "r²SCAN", "starting_structure": "a calculated one from the Open Quantum Materials Database"}, "values": {"band_gap_eV": 4.95, "gap_type": "direct, or nearly so", "valence_top_at": "Γ", "conduction_bottom_at": "Γ", "least_direct_gap_eV": 4.95, "numerical_error_eV": 0.09, "quasiparticle_weight_at_valence_top": 0.76, "quasiparticle_weight_at_conduction_bottom": 0.86, "gap_between_the_same_states_in_r²SCAN_eV": 3.46, "gap_between_the_same_states_with_bare_exchange_eV": 12.1, "band_gap_with_spin_orbit_eV": 4.93, "least_direct_gap_with_spin_orbit_eV": 4.93}, "ground_state": {"method": "r²SCAN", "program": "dft", "energy_above_hull_meV_per_atom": 89, "band_gap_eV": 3.46, "magnetic_order": "none"}, "notes_on_the_results": {"notes": ["Those differ slightly, which adds to the error of any difference between the runs, and can by itself fail a check.", "Other k-points, in another valley or along a flat band, lie so near an edge in energy that whether the gap is direct is too close to tell. Taken at face value, the valence band is 0.04 eV lower at a point near k = (0.3, 0, 0) than at Γ.", "On 32 k-points, with the screening and the empty bands cut off at 100 eV, G₀W₀'s gap is an unconverged 4.38 eV. Extrapolating the mesh, from 16 and 32 points, changes that by 0.00 eV. Extrapolating the basis, by runs with harder PAW files and cutoffs of up to 260 eV on a coarser mesh, and by a remainder that is fitted to higher cutoffs in small cells, changes it by +0.58 eV. The numerical error is about ±0.09 eV, mostly from the basis.", "Spin–orbit coupling changes r²SCAN's gap by under 0.02 eV.", "The remaining notes are on the crystal's structure and ground state.", "The crystal lies 89 meV per atom above another structure of this formula, a measured one (COD 2106454) in space group I4/mcm."]}, "run_times": {"this_property": ["G₀W₀@r²SCAN quasiparticle energies with their ground state, 3 runs (9 atoms, 407 bands, 100 eV screening cutoff): from 14 s (4 k-points) to 36 s (32 k-points) on 4 vCPUs (Intel Xeon), summing to 76 s.", "G₀W₀@r²SCAN quasiparticle energies with their ground state, 3 runs (9 atoms, 4 k-points): from 56 s (436 bands, 105 eV screening cutoff) to 12 min (1,606 bands, 260 eV screening cutoff) on 4 vCPUs (Intel Xeon), summing to 14 min.", "r²SCAN single point with band energies (9 atoms, 54 k-points, bands at 3 k-points): 9 s on 4 vCPUs (Intel Xeon).", "r²SCAN+SOC single point with band energies (9 atoms, 54 k-points, with a search for the band edges over many further k-points): 4 s on 16 vCPUs (AMD EPYC).", "Together these used 64 vCPU-minutes."]}}